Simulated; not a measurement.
{"formula": "V2Ni3Rh3", "space_group": "Pmmm", "property": "magnetic ground state among collinear orders", "method": {"name": "r²SCAN", "program": "dft", "known_error": "On metals of V to Ni other than oxides and halides in our tests, it told rightly whether a magnet has a net moment or is an antiferromagnet in 82 of 96, made strong magnets' net moments 14% too large on average, and gave moments to 13 of 22 that have no magnetic order. Its competing phases and elements may have used any of our builds. Put on one zero, their energies agreed within 0.13 meV per atom in nine of ten, but about one magnetic run in fifty ended in another state."}, "notes": ["The moments are spins alone, and a site's is that within a sphere whose radius is about 0.4 of its atom's shortest bond.", "A label such as Ni1 counts that element's sites, in the structure's order.", "Moments that are too large can reverse the polarisation's sign, as they do in iron.", "In our tests r²SCAN made most magnetic metals' net moments too large, a few by over half. A weak moment can be several times too large, and even a large one may not be real."], "caution": "Some of these results are doubtful; see the notes after them.", "values": {"magnetic_order": "ferrimagnetic", "kind_of_order_is_decided_in_this_method": true, "net_moment_μB_per_formula_unit": 0.55, "magnetisation_T": 0.066, "site_moments_μB": {"V": -0.6, "Ni1": 0.36, "Ni2": 0.43, "Rh1": 0.25, "Rh2": 0.27, "Rh3": 0.28}, "spin_polarisation_at_fermi_level_percent": -77, "list_of_orders": [{"order": "the ground state's order (spins opposed in all of the Rh1–V pairs at 2.55 Å)", "energy_meV_per_magnetic_atom": 0}, {"order": "no moments", "energy_meV_per_magnetic_atom": 7.9}]}, "structure": {"cell": {"a": 3.688, "b": 3.758, "c": 7.096}, "sites": [["V", "2q", 0, 0, 0.2477], ["Ni", "1e", 0, 0.5, 0], ["Ni", "2t", 0.5, 0.5, 0.2462], ["Rh", "1b", 0.5, 0, 0], ["Rh", "1d", 0.5, 0, 0.5], ["Rh", "1g", 0, 0.5, 0.5]], "relaxed_in": "r²SCAN", "starting_structure": "a calculated one from the Alexandria database"}, "ground_state": {"method": "r²SCAN", "program": "dft", "energy_above_hull_meV_per_atom": 19}, "notes_on_the_results": {"notes": ["By their coarse meshes of k-points, the list's energies can be several meV off.", "The polarisation is averaged over about 0.1 eV, and is negative since it favours the minority spin.", "Spins are parallel out to 2.54 Å, and opposed in all of the Ni1–V pairs at 2.57 Å and in all of the Ni2–V pairs at 2.63 Å. DFT often gives a metal weak moments that the real one lacks, so this one's may not be real.", "This is the lowest state found from 57 collinear starts. The list's distances and energies, per V or Ni atom, are from rougher runs with fewer k-points, on the structure relaxed from parallel spins. Some spins of a parallel start turned over by themselves, so there is no relaxed parallel state to compare with."]}}